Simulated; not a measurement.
{"formula": "Sc4SiTe3", "space_group": "P2/c", "property": "Bader charges", "method": {"name": "r²SCAN, with Bader's analysis of the density", "program": "our DFT code", "known_error": "In our tests on over 100 crystals, our DFT code's and VASP's mean charges of an element differed by 0.01 e in the median, and by about 0.3 e at most, in perchlorates, where our DFT code's match a calculation with all the electrons."}, "notes": ["Sites are numbered by element in the order of the structure's list, and are given only where an element's atoms differ by 0.05 e or more.", "A Bader charge is not an oxidation state: in a salt it's usually smaller, and in an alloy it also counts how the atoms share the space.", "Our own script averages the atoms' charges, and gives any maximum of the density on a bond between two like atoms of a non-metal or metalloid to those atoms.", "Electrons between the atoms, as in an electride, count as an atom's unless the density has a maximum there.", "The values leave out spin–orbit coupling."], "structure": {"cell": {"a": 7.151, "b": 8.225, "c": 7.041, "beta": 109.16}, "sites": [["Sc", "4g", 0.2177, 0.1111, 0.0017], ["Sc", "4g", 0.2286, 0.3428, 0.4744], ["Si", "2e", 0, 0.1166, 0.25], ["Te", "2e", 0, 0.619, 0.25], ["Te", "2f", 0.5, 0.3802, 0.25], ["Te", "2f", 0.5, 0.8774, 0.25]], "relaxed_in": "r²SCAN", "starting_structure": "a calculated one from the Alexandria database"}, "values": {"mean_charges_e": {"Sc": 1.56, "Si": -2.14, "Te": -1.37}, "charges_of_unlike_sites_e": {"Te1": -1.4, "Te2": -1.32, "Te3": -1.38}, "mean_basin_volumes_Å3": {"Sc": 12.3, "Si": 32.4, "Te": 38.0}}, "ground_state": {"method": "r²SCAN", "program": "our DFT code", "energy_above_hull_meV_per_atom": 5, "magnetic_order": "none"}, "run_times": {"this_property": ["Our DFT code, r²SCAN single point with Bader charges (16 atoms, 216 k-points): 20 s on 16 vCPUs (AMD EPYC)."]}}